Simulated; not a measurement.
{"formula": "Rb2VBr4", "space_group": "I4/mmm", "property": "orbital make-up of the electronic states", "method": {"name": "r²SCAN+U+rVV10 (U = 1 eV on V), with Löwdin's projections of the states", "program": "our DFT code", "known_error": "In our tests on eleven compounds of Cr to Ni, VASP's U, which acts on other orbitals than our DFT code's, gave the d states 1 to 9 points more of the valence edge, in one made the lowest empty state another band's, and moved the d states' centre up by up to 0.4 eV and the anion's p down by up to 0.6 in the five where those were compared, while another choice of orbitals often changes a share by 10 to 60% of itself."}, "notes": ["Our DFT code projects the states on free atoms' orbitals, made orthogonal by Löwdin's method, and our own script averages over energy, so counts and shares are approximate.", "A shell's centre is the mean energy of the middle 80% of its filled states, over all its element's atoms, and its marks are the means around their 10% and 90% points. Its count includes its share of the bonds, so a formally empty shell has one too.", "Energies are from the valence-band top, and states are counted down to −17 eV. A shell may have gaps between its marks, so its centre is a mean and needn't be a level. Weight in a distant band can pull a mark far out, and the centre too.", "The U lowers the filled states of the shell that it acts on and raises the empty ones, so these figures depend on its size.", "The shares of the highest filled and the lowest empty state are means over any states that are degenerate with them. Those within 0.3 eV can differ, since a flatter band nearby can outweigh that state.", "The rest of the states lies in shells that aren't named, such as most elements' outer s, or in no orbital, as between the atoms. Most metals' empty p shells aren't projected on, so their neighbours' counts and shares take in part of that weight.", "These states are calculated without spin–orbit coupling, which would split Br 4p and Rb 4p.", "The remaining notes are on the crystal's structure and ground state.", "In our tests on five chlorides and bromides, the gap in r²SCAN with a U was up to 1.5 eV too narrow.", "r²SCAN+U+rVV10 can choose the wrong magnetic order, or give one to a crystal that really has none."], "structure": {"cell": {"a": 5.25, "c": 16.813}, "sites": [["Rb", "4e", 0, 0, 0.359], ["V", "2a", 0, 0, 0], ["Br", "4c", 0, 0.5, 0], ["Br", "4e", 0, 0, 0.1584]], "relaxed_in": "r²SCAN+U+rVV10 (U = 1 eV on V)", "starting_structure": "a calculated one from the Alexandria database"}, "values": {"filled_shells": {"Rb 4p": {"electrons_per_atom": 6.0, "centre_eV": -10.41, "lower_mark_eV": -10.5, "upper_mark_eV": -10.4}, "V 3d": {"electrons_per_atom": 3.7, "centre_eV": -0.88, "lower_mark_eV": -3.5, "upper_mark_eV": -0.1}, "Br 4p": {"electrons_per_atom": 5.6, "centre_eV": -2.5, "lower_mark_eV": -4.0, "upper_mark_eV": -1.5}}, "shares_within_0.3_eV_of_the_valence_band_top_percent": {"V 3d": 82, "Br 4p": 17, "the rest": 1}, "shares_within_0.3_eV_of_the_conduction_band_bottom_percent": {"V 3d": 86, "Br 4p": 5, "the rest": 9}, "shares_of_the_highest_filled_state_percent": {"V 3d": 79, "Br 4p": 21}, "shares_of_the_lowest_empty_state_percent": {"V 3d": 85, "Br 4p": 3, "the rest": 12}}, "ground_state": {"method": "r²SCAN+U+rVV10", "program": "our DFT code", "energy_above_hull_meV_per_atom": 27, "magnetic_order": "antiferromagnetic"}, "notes_on_the_results": {"notes": ["The highest energy at which Rb 4p holds most of the states is −10.33 eV, and the next band begins 5.05 eV above that."]}, "run_times": {"this_property": ["Our DFT code, r²SCAN+U+rVV10 single point with density of states (14 atoms, 4×4×4 k-mesh, 8×8×8 k-mesh for the density of states, spin-polarised): 56 s on 16 vCPUs (Intel Xeon)."]}}